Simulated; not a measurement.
{"material": "amorphous Al₆₂Y₂₁Hf₁₇ oxide", "family": "amorphous high-κ oxides", "design": {"base": "Al", "second": "Hf", "second_percent": 17, "third": "Y", "third_percent": 21, "fourth": null, "fourth_percent": 0, "nitrogen": 0}, "nominal_atomic_percent": {"Al": 23.98, "Hf": 6.58, "O": 61.32, "Y": 8.12}, "method": "The learned potential PET-MAD-S 1.6 cooled 6 melts of about 100 atoms (starting temperature 3200 to 4000 K) at 70 to 87 K/ps, with its pressure corrected to DFT's, to 45% of their starting temperature, and then to 300 K in a few ps. r²SCAN+rVV10 then relaxed each glass's atoms and volume at 0 K. Springs kept the hot anions from pairing. So fast a quench leaves more disorder than a real glass has, and the composition may really crystallise or unmix. VASP then calculated the cells in r²SCAN+rVV10 at one k-point, without spin. A cell counts as relaxed if no force is over 0.15 eV/Å. A learned potential proposes how the ions follow a strain or a field, and directions in which it slides are pinned. That can leave one cell's modulus a fifth too high. The moduli are Voigt's averages, an upper bound. Neighbours are counted within 1.32 times the cation's usual distance to its three nearest anions, and their means are over the cations. The mean bond length averages each kind of bond's median. The formation energy is from the elements' crystals and molecules, whose runs had their own cutoff and k-meshes, with no correction. The electrons' responses are plain r²SCAN's. The spectrum is of independent electrons on a finer mesh, with the empty bands raised by HSE06's shift. Tauc's line is fitted where α is 30,000 to 200,000 per cm, and no gap is given where it ends well below the cells' lowest transitions. The index is at 633 nm, from ε∞ in a finite field, with that spectrum's dispersion.", "check_against_measurements": {"summary": "Against measurements on dense films and bulk glasses of oxides and oxynitrides, this method's mean error, and its root-mean-square error in a change, were: density 1% low and 5% (45 cases); Young's modulus 18% low and 21% (29 cases); index 1% high and 3% (34 cases); dielectric constant κ 3% low and 37% (76 cases); Tauc gap 13% low and 23% (31 cases, and 1 with no value). Over amorphous materials of all sorts, they were 1% high and 2% for 50 bond lengths, and 1% high and 13% for 53 coordination numbers. No formation energy or thermal conductivity was compared.", "properties": {"density": {"bar": "met", "least_change_taken_as_resolved": "12%"}, "Young's modulus": {"bar": "missed, with an error in a change of 21% (23% among films), against a bar of 11% and 64% for predicting no change", "least_change_taken_as_resolved": "26%"}, "refractive index": {"bar": "missed, with an error in a change of 4.1% among films, against a bar of 3.5% and 19% for predicting no change", "least_change_taken_as_resolved": "7%"}, "dielectric constant κ": {"bar": "missed, with an error in a change of 37% (45% among films), against a bar of 15% and 90% for predicting no change", "least_change_taken_as_resolved": "57%"}, "Tauc gap": {"bar": "missed, with an error in a change of 23%, against a bar of 9% and 39% for predicting no change", "least_change_taken_as_resolved": "26%"}, "mean bond length": {"bar": "missed, with an error in a change of 2.7% among films, against a bar of 2% and 22% for predicting no change", "least_change_taken_as_resolved": "4%"}, "mean coordination number": {"bar": "missed, with an error in a change of 13% (15% among films), against a bar of 10% and 69% for predicting no change", "least_change_taken_as_resolved": "17%"}}}, "density_g_per_cm3": {"mean": 4.952, "standard_error": 0.067, "cells": 6}, "youngs_modulus_gpa": {"mean": 141.161, "standard_error": 3.513, "cells": 6}, "refractive_index": {"mean": 1.824, "standard_error": 0.012, "cells": 4}, "static_dielectric_constant": {"mean": 11.935, "standard_error": 0.589, "cells": 4}, "tauc_gap_ev": {"mean": 5.769, "standard_error": 0.04, "cells": 4}, "mean_coordination": {"mean": 5.276, "standard_error": 0.065, "cells": 6}, "mean_bond_length_angstrom": {"mean": 2.005, "standard_error": 0.006, "cells": 6}, "formation_energy_ev_per_atom": {"mean": -3.458, "standard_error": 0.004, "cells": 6}, "reuss_lower_bound_on_youngs_modulus_gpa": 120.139, "neighbours": {"Al": {"O": {"number": 4.465, "median_distance_angstrom": 1.797}}, "Hf": {"O": {"number": 6.275, "median_distance_angstrom": 2.102}}, "O": {"Al": {"number": 1.747, "median_distance_angstrom": 1.797}, "Hf": {"number": 0.682, "median_distance_angstrom": 2.102}, "Y": {"number": 0.897, "median_distance_angstrom": 2.338}}, "Y": {"O": {"number": 6.875, "median_distance_angstrom": 2.338}}}, "spectrum": {"note": "Near and below the gap it includes the defect states that so fast a quench leaves.", "photon_energy_ev": [4.8, 5.3, 5.8, 6.3, 6.8, 7.3, 7.8, 8.3, 8.8], "epsilon_2": [0.0, 0.003, 0.04, 0.202, 0.593, 1.184, 2.004, 2.717, 3.172]}, "notes_on_the_results": {"remarks": ["HSE06's highest filled and lowest empty levels at Γ, which may be a defect's, lie 5.22, 5.56, 5.49, 5.32 eV apart in the cells. It puts the six levels on each side of the gap 1.15 eV further apart, on average, than r²SCAN does.", "Tauc's line is fitted to the cells' mean r²SCAN spectrum of independent electrons, raised by that much, where α is 30,000 to 200,000 cm⁻¹. α first reaches 10,000 cm⁻¹ at 5.95 eV and 100,000 cm⁻¹ at 6.90 eV.", "The cells' own indices are 1.807, 1.847, 1.842, 1.799, and those cells' mean density is 4.906 g/cm³."]}, "run_times": ["melt and quench on the learned potential PET-MAD-S 1.6 (with VASP's single points, to correct its pressure), 6 runs (98 to 101 atoms): 6,777 to 7,028 s each on 4 vCPUs (AMD EPYC).", "r²SCAN+rVV10 relaxation in VASP, 6 runs (98 to 101 atoms): 225 to 1,073 s each on 16 vCPUs (AMD EPYC, Intel Xeon).", "r²SCAN response to a field in VASP, 4 runs (98 to 101 atoms): 747 to 1,093 s each on 16 vCPUs (AMD EPYC, Intel Xeon).", "r²SCAN+rVV10 force constants in VASP, 4 runs (98 to 101 atoms): 444 to 635 s each on 16 vCPUs (AMD EPYC, Intel Xeon).", "r²SCAN+rVV10 elastic constants in VASP, 6 runs (98 to 101 atoms): 593 to 888 s each on 16 vCPUs (AMD EPYC, Intel Xeon).", "HSE06 levels in VASP, 4 runs (98 to 101 atoms): 177 to 400 s each on 16 vCPUs (AMD EPYC).", "r²SCAN optical spectrum in VASP, 4 runs (98 to 101 atoms): 444 to 1,211 s each on 16 vCPUs (AMD EPYC, Intel Xeon)."]}